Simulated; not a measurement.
{"step": "star-C4* → CCC* + C*", "abbreviations": {"star-C4": "three bare carbon atoms around a fourth, C4"}, "face": "Al₃Sc(111)", "about": "Part of a survey of atoms and small clusters of C, B, Si and P, some with N or O, which a precursor or co-reactant might leave in the thermal atomic layer deposition of Al3Sc on itself. The slab was cut from the crystal at rev-vdW-DF2's lattice (a = 4.094 Å), and is 7.3 Å thick, with its lowest 50% of atoms held and Al and Sc outermost. In rev-vdW-DF2 it had the lowest surface energy of 9 endings of 5 low-index faces that aren't polar, each in its smallest cell, at chemical potentials midway between those of the film's equilibria with its two neighbouring solids. In rev-vdW-DF2's tests of this slab with Cl, CO and an adatom, a finer k-mesh than the energies' moved an energy of adsorption by up to 0.03 eV (2.3%), a wider cell (where the site was the same) by 0.04 eV (2.8%), and more held layers by 0.11 eV (7.6%), where the percentages are of those energies' mean size.", "method": "Plane-wave PAW DFT in our DFT code. rev-vdW-DF2 made the structures and vibrations, from starts that learned potentials proposed, and r²SCAN+rVV10, optB88-vdW and RPBE are single points on those structures. optB88-vdW is close kin to rev-vdW-DF2, so their agreement shows little, and RPBE has no dispersion, so it binds large fragments too weakly. A star marks what is adsorbed. Each fragment is alone in its cell on a clean face, where a film that grows is crowded and rough. Energies are electronic, with no zero-point energy unless they say so. The slab is Al48Sc16, with its lowest 32 atoms held, in a cell of 1.16 nm² by 22.5 Å, with a dipole correction. Its k-mesh is 2×2 shifted for structures and 3×3 shifted for energies, which are extrapolated from a Gaussian smearing of 0.2 eV. Each energy had a search for lower electronic states. rev-vdW-DF2's also tested for a magnet, and the other methods have spin only where it found one. Wavenumbers are with the slab held still, so by the reduced mass the stretch of a bond to one of its atoms is too low, by up to about half where that atom is much the lighter. Reactants and products are each at their lowest found, and apart, from runs that aren't among those timed here. Atoms count as bonded within 1.22 times the sum of their covalent radii plus 0.1 Å, and hollows of different stacking aren't told apart.", "search": "The learned potential PET-MAD began 18 scans and 40 guesses with the bonds half made, and refined the lowest, which it also tried at 24 other places. Another learned potential climbed from 32 copies of the lowest tops. DFT tried 2 of the lowest paths, and a lower one may exist. Moves between sites and conformers are taken to be faster than the step. One calculator jumped between all these structures, which is the likely cause of any warning on its trajectory's energy.", "known_errors": ["Against 15 barriers of small molecules on Ru, Rh, Ir and NiAl, derived from measurements (three are those of functionals that match molecular beams, one of them RPBE), the mean absolute error was 0.41 eV (46% of the mean size) in rev-vdW-DF2, 0.50 (55%) in r²SCAN+rVV10, 0.35 (39%) in optB88-vdW and 0.16 (18%) in RPBE. On average rev-vdW-DF2 put the 7 from the gas 0.56 eV (77%) too low, the 5 splittings on the surface 0.29 eV (31%) too low and the 3 recombinations 0.28 eV (22%) too high. In rev-vdW-DF2, 29 differences between them of over 0.2 eV (0.87 on average) were 58% off, and 86% had the right sign. So rev-vdW-DF2 missed our pass mark (0.2 eV and 25%, with differences under 50% off and 85% right in sign). RPBE met it. Trends between faces are barely tested. No measured case had a halogen, a precursor or a large ligand, or was on Mo or a silicide.", "No measured case had B, Si, P, a bare cluster or a C–C scission, and the error in an energy of formation grows with each atom.", "A random 162 steps were searched again on PET-MAD alone, about three times as hard and from another seed. In rev-vdW-DF2 its top was over 0.1 eV lower (about 14% of a typical barrier) in 24, and that much higher in 11. Only 10 of the lower ones were converged saddles that lead to the products, and those were at most 0.5 eV lower.", "As a test of the program alone, VASP made r²SCAN+rVV10 single points on the same structures for 1099 steps of smaller fragments without spin. Its barriers differed from our DFT code's by a mean 0.004 eV (0.6% of their mean size), and by at most 0.03."], "outcome": "The top is a saddle that was converged on DFT's forces, with a negative curvature along its mode. DFT relaxations from its two sides gave the structures before and after it. Those could stop at 0.05 eV/Å, so either may be a shelf and no true minimum.", "top_above_the_reactants_eV": {"rev-vdW-DF2": 1.91, "r²SCAN+rVV10": 2.02, "optB88-vdW": 1.83, "RPBE": 1.94, "range": "0.19 eV, 10% of their mean size (0.19 eV without RPBE)"}, "reaction_energy_eV": {"rev-vdW-DF2": -0.46, "r²SCAN+rVV10": -0.3, "optB88-vdW": -0.59, "RPBE": -0.3, "range": "0.29 eV, 70% of their mean size (0.29 eV without RPBE)", "signs": "agree"}, "rates": {"about": "By transition-state theory, at kT/h over the highest in free energy of the top and the two sides, with no tunnelling, diffusion or count of equivalent paths. Where two fragments meet, a constant is per site, and is to be multiplied by both coverages. The adsorbate's atoms vibrate harmonically on a rigid slab, with imaginary modes and those under 50 cm⁻¹ raised to that, which understates the entropy of what is loosely bound.", "°C": [200, 300, 400], "forward": {"rev-vdW-DF2_zero_point_change_to_the_top_eV": -0.06, "rev-vdW-DF2_prefactor_over_the_top_at_300_°C_per_s": "1.5e+13", "log10_rate_constant_per_s": {"rev-vdW-DF2": [-6.6, -3.1, -0.6], "r²SCAN+rVV10": [-7.8, -4.1, -1.4], "optB88-vdW": [-5.8, -2.4, 0.0], "RPBE": [-6.9, -3.3, -0.8], "range": [2.0, 1.7, 1.4], "range_without_RPBE": [2.0, 1.7, 1.4]}}, "backward": {"rev-vdW-DF2_zero_point_change_to_the_top_eV": -0.03, "rev-vdW-DF2_prefactor_over_the_top_at_300_°C_per_s": "7.2e+12", "log10_rate_constant_per_s": {"rev-vdW-DF2": [-12.1, -7.7, -4.6], "r²SCAN+rVV10": [-11.6, -7.3, -4.2], "optB88-vdW": [-12.6, -8.1, -5.0], "RPBE": [-10.6, -6.5, -3.6], "range": [2.0, 1.6, 1.4], "range_without_RPBE": [1.0, 0.8, 0.8]}}}, "in_rev-vdW-DF2": {"apart": {"star-C4*": "C to 2 Al and 1 Sc (×3); C to 3 Al", "C*": "C to 4 Al and 2 Sc", "CCC*": "C to 2 Al and 1 Sc (×2); C to 1 Sc"}, "along_the_path": {"before": {"eV_against_the_top_on_the_structures_mesh": -1.88, "parting_C1–C2_Å": 1.45, "bonded": "C to 2 Al and 1 Sc (×3); C to 3 Al"}, "top": {"eV_against_the_top_on_the_structures_mesh": 0.0, "parting_C1–C2_Å": 2.45, "bonded": "C to 2 Al and 1 Sc (×3); C to 1 Al"}, "after": {"eV_against_the_top_on_the_structures_mesh": -1.46, "parting_C1–C2_Å": 2.93, "bonded": "C to 4 Al and 1 Sc; C to 1 Al; C to 2 Al and 1 Sc (×2)"}}, "at_the_top": {"bonds_to_the_slab_Å": {"C1–Al(s)": [1.93, 1.93], "C1–Sc(s)": [2.01], "C2–Al(s)": [2.08], "C3–Al(s)": [2.12, 2.13], "C3–Sc(s)": [2.13], "C4–Al(s)": [2.12, 2.13], "C4–Sc(s)": [2.13]}, "own_bonds_Å": {"C2–C3": 1.34, "C2–C4": 1.34}, "bader_charge_e": -4.82, "bader_charges_e": {"C1": -2.04, "C2": -0.46, "C3": -1.16, "C4": -1.16}, "work_function_eV": {"clean": 4.43, "with_it": 4.8}, "d_band_centre_of_the_bonded_atoms_when_clean_eV": 1.95, "largest_move_of_a_slab_atom_Å": 0.36, "wavenumbers_cm-1": "274i 303 350 368 396 428 438 578 591 623 1170 1498", "structure_Å": "C1 0.00 0.00 0.92; C2 2.07 -1.20 1.45; C3 1.66 -2.44 1.16; C4 2.95 -0.22 1.16; Sc(s) -1.49 0.86 -0.11; Al(s) 1.49 0.95 0.14; Al(s) -0.07 -1.77 0.14; Al(s) 3.14 -1.81 -0.23; Sc(s) 1.45 -4.15 -0.10; Sc(s) 4.32 0.81 -0.10"}}, "doubts": ["Some of these results are doubtful; see the notes after them."], "notes_on_the_results": {"doubts": ["C* has an atom of C sunk below the slab's outer ones, and lies 0.60 eV in rev-vdW-DF2 under its lowest pose without that. Sites under a face weren't sought, so another face's or fragment's may have been missed."]}, "run_times": ["a search for a fragment's poses with the learned potential PET-MAD (68 atoms): 321 s on 16 vCPUs (AMD EPYC).", "a search for a step's saddles with the learned potential PET-MAD (68 atoms): 611 s on 16 vCPUs (AMD EPYC).", "rev-vdW-DF2 search for a saddle and its ends in our DFT code, with the learned potential PET-MAD choosing the steps, 2 runs (68 atoms): 231 to 409 s each on 16 vCPUs (AMD EPYC, Intel Xeon).", "rev-vdW-DF2 relaxation of a slab in our DFT code (64 atoms): 17 s on 16 vCPUs (AMD EPYC).", "rev-vdW-DF2 single point on a slab in our DFT code, with a search for lower electronic states, 3 runs (64 to 68 atoms): 12 to 144 s each on 16 vCPUs (AMD EPYC, Intel Xeon).", "r²SCAN+rVV10 single point on a slab in our DFT code, with a search for lower electronic states, 2 runs (64 to 68 atoms): 67 to 69 s each on 16 vCPUs (AMD EPYC).", "optB88-vdW single point on a slab in our DFT code, with a search for lower electronic states, 2 runs (64 to 68 atoms): 24 to 29 s each on 16 vCPUs (AMD EPYC).", "RPBE single point on a slab in our DFT code, with a search for lower electronic states, 2 runs (64 to 68 atoms): 20 to 25 s each on 16 vCPUs (AMD EPYC).", "searches for saddles and their ends with a learned potential, and not DFT (68 atoms): 16 s on one shared H100.", "rev-vdW-DF2 force constants of an adsorbate by finite differences in our DFT code (68 atoms): 217 s on 16 vCPUs (AMD EPYC)."]}